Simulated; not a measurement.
{"material": "amorphous Lu₀.₇Mg₀.₃O₁.₃₅ on 4H-SiC", "family": "amorphous insulators on GaN and silicon carbide", "design": {"channel": "4H-SiC", "host": "Lu", "guest": "Mg", "share": 0.3, "nitrogen": 0}, "what": "one cell of amorphous Lu₀.₇Mg₀.₃O₁.₃₅", "formula": "Lu32Mg14O62", "method": "Quenched from the melt with the learned potential PET-MAD, which also gave the vibrations, and relaxed with its cell in r²SCAN (our DFT code). The gap with vibrations is from one snapshot, so its difference from the gap at rest is noisy. A gap is at Γ. It passes over one filled level for every 20 anions, and up to as many empty ones that are spread over fewer than ten atoms. The optical permittivity is from r²SCAN in VASP.", "check_against_measurements": {"summary": "Barriers for holes were compared with 18 photoemission values from three groups, mostly of simple oxides on GaN. A change of insulator within one group's values was 0.63 eV off, against 1.03 eV for predicting no change, but among the metal oxides alone it was hardly better than predicting no change. Barriers for electrons failed the same check (1.6 eV off, no better than no change), and oxynitrides, the interface's own dipole and the other properties are unchecked.", "properties": {"barrier for holes": {"bar": "missed, with an error in a change of 0.63 eV, where 0.5 was allowed and predicting no change gives 1.03", "least_change_taken_as_resolved": "0.65 eV"}}, "failed": {"barrier for electrons": "an error in a change of 1.63 eV, against a bar of 0.50 and 1.60 for predicting no change"}}, "known_limit": "Against 12 measured cases on GaN and SiC, ten of this method's conduction edges were within about 0.8 eV, as often high as low. MgO's was about 3 eV too low, and that of an oxide of Al and Ti 1.5 eV too high. So a change in the barrier for electrons between insulators was no better than predicting none.", "caveats": ["By our own rule, a cell is partly crystallised if its cations' strongest Bragg peak is over half a perfect crystal's. Glassy ones have 0.15 to 0.4 of it, and some lie between.", "The hybrid's gaps of these glasses can miss those of real films by about 2 eV either way. Silica's is 9.9 eV against a measured 8.9 (Afanas'ev and Stesmans, 2000), and MgO's barriers on GaN are 2.3 eV for holes and 0.1 for electrons, against a measured 1.2 and 2.8 (Supardan and colleagues, 2019)."], "quench_ps": 14.1, "partly_crystallised": false, "density_g_cm3": 8.284, "optical_permittivity_zz": 3.628, "gap_ev": {"r2scan": 4.007, "hse06": 5.062, "dielectric_dependent_pbe0": 6.035, "dielectric_dependent_pbe0_with_vibrations": 5.754}, "cations": {"Lu": {"anions_around": 6.375, "median_bond_angstrom": 2.245}, "Mg": {"anions_around": 4.857, "median_bond_angstrom": 2.08}}, "largest_force_left_ev_angstrom": 0.037, "structure_from_learned_potential": {"lattice_angstrom": [[11.245, 0.0, 0.0], [0.0, 11.245, 0.0], [0.0, 0.0, 11.245]], "sites_fractional": [["Lu", 0.5922, 0.7285, 0.4036], ["Lu", 0.8151, 0.6343, 0.1036], ["Lu", 0.7297, 0.3981, 0.9525], ["O", 0.1309, 0.4161, 0.6971], ["Lu", 0.613, 0.0358, 0.4305], ["O", 0.3878, 0.2674, 0.653], ["Lu", 0.2973, 0.3863, 0.7713], ["Mg", 0.0976, 0.4785, 0.5438], ["O", 0.4693, 0.6134, 0.2987], ["O", 0.2458, 0.0069, 0.8332], ["O", 0.3461, 0.7338, 0.8477], ["Lu", 0.3183, 0.7134, 0.6564], ["O", 0.9643, 0.7358, 0.1613], ["O", 0.6785, 0.4337, 0.3124], ["O", 0.0582, 0.2576, 0.8644], ["O", 0.4938, 0.9325, 0.8184], ["Mg", 0.4873, 0.2508, 0.3192], ["Mg", 0.2387, 0.2169, 0.2093], ["Lu", 0.5454, 0.4689, 0.1712], ["Lu", 0.4976, 0.5984, 0.8785], ["Lu", 0.9999, 0.449, 0.8652], ["Lu", 0.2525, 0.4483, 0.068], ["O", 0.9373, 0.541, 0.5602], ["O", 0.2072, 0.5718, 0.2366], ["Mg", 0.8095, 0.2244, 0.6223], ["O", 0.1383, 0.7733, 0.7136], ["O", 0.7119, 0.8687, 0.4841], ["Lu", 0.8384, 0.5653, 0.3913], ["Lu", 0.0504, 0.2475, 0.6646], ["O", 0.789, 0.103, 0.4904], ["O", 0.12, 0.3302, 0.1491], ["O", 0.83, 0.245, 0.0182], ["O", 0.9646, 0.076, 0.7056], ["O", 0.4374, 0.3822, 0.4281], ["O", 0.9554, 0.2576, 0.5039], ["Mg", 0.6044, 0.9081, 0.1604], ["O", 0.7214, 0.1801, 0.7706], ["Lu", 0.7982, 0.2857, 0.3789], ["O", 0.9889, 0.8075, 0.9134], ["Lu", 0.7318, 0.1412, 0.1423], ["Lu", 0.8374, 0.9583, 0.6142], ["O", 0.3015, 0.3033, 0.9465], ["O", 0.5583, 0.0356, 0.6138], ["O", 0.1582, 0.5371, 0.9291], ["O", 0.6848, 0.586, 0.514], ["Lu", 0.007, 0.093, 0.3783], ["Lu", 0.1575, 0.7279, 0.9062], ["O", 0.8817, 0.3425, 0.7415], ["O", 0.0037, 0.055, 0.9909], ["O", 0.4069, 0.5589, 0.0552], ["O", 0.3034, 0.9188, 0.5883], ["Lu", 0.3702, 0.7278, 0.1644], ["Mg", 0.6198, 0.0605, 0.8435], ["O", 0.1972, 0.1403, 0.6191], ["O", 0.6042, 0.0448, 0.0305], ["O", 0.8947, 0.1896, 0.2503], ["O", 0.4766, 0.7479, 0.5533], ["O", 0.899, 0.4672, 0.0343], ["O", 0.7708, 0.9593, 0.2051], ["O", 0.7625, 0.7965, 0.0155], ["Mg", 0.9414, 0.3253, 0.1371], ["Lu", 0.3873, 0.0648, 0.7035], ["O", 0.6258, 0.7173, 0.8081], ["O", 0.2051, 0.6199, 0.5253], ["Lu", 0.4521, 0.1975, 0.0258], ["Lu", 0.1341, 0.9632, 0.6705], ["Lu", 0.293, 0.2351, 0.4819], ["O", 0.2332, 0.8252, 0.0551], ["O", 0.9815, 0.6987, 0.3864], ["O", 0.5214, 0.8921, 0.319], ["O", 0.8653, 0.7729, 0.6505], ["O", 0.6014, 0.308, 0.0683], ["O", 0.8564, 0.5694, 0.827], ["Lu", 0.9296, 0.8988, 0.0694], ["Lu", 0.8292, 0.7563, 0.8319], ["Lu", 0.8939, 0.1536, 0.8694], ["Mg", 0.0931, 0.437, 0.2851], ["O", 0.4869, 0.1754, 0.8424], ["O", 0.7482, 0.6966, 0.2807], ["O", 0.6216, 0.4422, 0.798], ["Mg", 0.1082, 0.7285, 0.2655], ["O", 0.2618, 0.8306, 0.2973], ["O", 0.3914, 0.5365, 0.7316], ["O", 0.6518, 0.5485, 0.0382], ["O", 0.1872, 0.3929, 0.4233], ["O", 0.0002, 0.9262, 0.5081], ["Lu", 0.5897, 0.8483, 0.6703], ["Lu", 0.8697, 0.8452, 0.329], ["Lu", 0.777, 0.5038, 0.6698], ["Mg", 0.5927, 0.4481, 0.4628], ["O", 0.4234, 0.1128, 0.4103], ["O", 0.2848, 0.0889, 0.0997], ["O", 0.6928, 0.3399, 0.5601], ["O", 0.0257, 0.9453, 0.247], ["O", 0.1834, 0.1358, 0.3476], ["O", 0.3871, 0.3169, 0.1877], ["Lu", 0.5721, 0.2851, 0.7083], ["Lu", 0.1699, 0.133, 0.9513], ["O", 0.6426, 0.1827, 0.3042], ["O", 0.4932, 0.8196, 0.0556], ["Lu", 0.3185, 0.5338, 0.3959], ["Mg", 0.3585, 0.9301, 0.4133], ["Lu", 0.0221, 0.7221, 0.5676], ["Mg", 0.3647, 0.8867, 0.9335], ["Mg", 0.6139, 0.8462, 0.9319], ["Mg", 0.1983, 0.9529, 0.1854], ["O", 0.7374, 0.9323, 0.7904], ["O", 0.9232, 0.4296, 0.2942]]}, "structure_after_r2scan": {"lattice_angstrom": [[11.243, 0.245, 0.045], [0.245, 11.003, -0.378], [0.045, -0.378, 11.25]], "sites_fractional": [["Lu", 0.5793, 0.7262, 0.3853], ["Lu", 0.8244, 0.6345, 0.0767], ["Lu", 0.7388, 0.3577, 0.9595], ["O", 0.1592, 0.3848, 0.6313], ["Lu", 0.6003, 0.0341, 0.4308], ["O", 0.3695, 0.2513, 0.6692], ["Lu", 0.282, 0.4035, 0.7791], ["Mg", 0.0344, 0.412, 0.4877], ["O", 0.4531, 0.6144, 0.2951], ["O", 0.246, 0.0215, 0.8196], ["O", 0.3309, 0.7203, 0.8283], ["Lu", 0.3102, 0.7351, 0.6392], ["O", 0.0034, 0.7313, 0.0868], ["O", 0.6677, 0.445, 0.3346], ["O", 0.0443, 0.2394, 0.871], ["O", 0.5001, 0.9199, 0.8038], ["Mg", 0.4755, 0.264, 0.3391], ["Mg", 0.2386, 0.2359, 0.2274], ["Lu", 0.5511, 0.4707, 0.1765], ["Lu", 0.5264, 0.6018, 0.8999], ["Lu", 0.9984, 0.4428, 0.8981], ["Lu", 0.2641, 0.4553, 0.0694], ["O", 0.9282, 0.544, 0.5586], ["O", 0.19, 0.5747, 0.2212], ["Mg", 0.8028, 0.2448, 0.6436], ["O", 0.1178, 0.7755, 0.7147], ["O", 0.7059, 0.8633, 0.4707], ["Lu", 0.8207, 0.5677, 0.3946], ["Lu", 0.0433, 0.2501, 0.6789], ["O", 0.7735, 0.1101, 0.4987], ["O", 0.1226, 0.324, 0.1263], ["O", 0.8365, 0.1922, 0.0289], ["O", 0.9492, 0.0823, 0.6933], ["O", 0.4238, 0.3965, 0.4578], ["O", 0.9446, 0.2627, 0.517], ["Mg", 0.6292, 0.8764, 0.1438], ["O", 0.7323, 0.2051, 0.7974], ["Lu", 0.7888, 0.2816, 0.3944], ["O", 0.9879, 0.9119, 0.8965], ["Lu", 0.7164, 0.1318, 0.1554], ["Lu", 0.8209, 0.965, 0.6092], ["O", 0.3047, 0.3039, 0.9404], ["O", 0.582, 0.0219, 0.6228], ["O", 0.1682, 0.5289, 0.9137], ["O", 0.6782, 0.6114, 0.5343], ["Lu", 0.0183, 0.0849, 0.4023], ["Lu", 0.151, 0.7342, 0.9095], ["O", 0.8941, 0.3764, 0.7458], ["O", 0.0604, 0.07, 0.076], ["O", 0.4143, 0.5613, 0.0565], ["O", 0.2899, 0.9204, 0.5834], ["Lu", 0.3833, 0.7507, 0.1649], ["Mg", 0.6245, 0.0687, 0.7994], ["O", 0.1538, 0.1228, 0.5659], ["O", 0.5972, 0.0313, 0.0402], ["O", 0.8925, 0.1691, 0.2699], ["O", 0.4754, 0.7425, 0.5482], ["O", 0.8944, 0.4427, 0.0501], ["O", 0.7719, 0.9543, 0.2135], ["O", 0.7689, 0.8126, 0.0136], ["Mg", 0.9737, 0.2296, 0.1317], ["Lu", 0.3964, 0.0555, 0.6977], ["O", 0.6588, 0.7081, 0.8038], ["O", 0.2071, 0.6344, 0.5114], ["Lu", 0.461, 0.1893, 0.0249], ["Lu", 0.1214, 0.9664, 0.6776], ["Lu", 0.2761, 0.2571, 0.5055], ["O", 0.248, 0.8374, 0.0412], ["O", 0.9737, 0.6863, 0.3634], ["O", 0.5222, 0.8746, 0.2869], ["O", 0.8458, 0.7699, 0.6489], ["O", 0.6099, 0.2961, 0.0814], ["O", 0.8947, 0.6028, 0.8645], ["Lu", 0.9393, 0.9183, 0.0922], ["Lu", 0.858, 0.7869, 0.8365], ["Lu", 0.8939, 0.0925, 0.8725], ["Mg", 0.067, 0.4523, 0.2485], ["O", 0.4951, 0.1784, 0.8403], ["O", 0.7489, 0.694, 0.2627], ["O", 0.6551, 0.4541, 0.8211], ["Mg", 0.1036, 0.745, 0.2479], ["O", 0.2554, 0.8463, 0.2843], ["O", 0.438, 0.4854, 0.7587], ["O", 0.6605, 0.5413, 0.045], ["O", 0.1785, 0.3741, 0.375], ["O", 0.983, 0.9131, 0.5077], ["Lu", 0.6164, 0.805, 0.6515], ["Lu", 0.8573, 0.8461, 0.3435], ["Lu", 0.7825, 0.5389, 0.6983], ["Mg", 0.5802, 0.4687, 0.4907], ["O", 0.4149, 0.1195, 0.4308], ["O", 0.3106, 0.1046, 0.1015], ["O", 0.68, 0.3554, 0.5796], ["O", 0.0168, 0.9195, 0.2655], ["O", 0.1889, 0.1048, 0.3257], ["O", 0.3886, 0.3399, 0.2014], ["Lu", 0.5521, 0.3216, 0.7244], ["Lu", 0.1864, 0.1495, 0.9626], ["O", 0.6292, 0.1861, 0.3195], ["O", 0.5086, 0.7931, 0.0248], ["Lu", 0.2999, 0.5279, 0.3772], ["Mg", 0.2999, 0.9751, 0.4082], ["Lu", 0.0212, 0.7083, 0.5541], ["Mg", 0.375, 0.8718, 0.9188], ["Mg", 0.624, 0.8691, 0.9198], ["Mg", 0.1953, 0.9801, 0.1737], ["O", 0.7557, 0.9543, 0.8041], ["O", 0.927, 0.4168, 0.3355]]}, "run_times": ["r²SCAN and HSE06 on the channel's crystal in our DFT code (8 atoms): 8 s on 16 vCPUs (Intel Xeon).", "melt, quench and vibrations of the glass with PET-MAD, 6 runs (108 atoms): 1,909 to 2,036 s each on 4 vCPUs (AMD EPYC).", "r²SCAN relaxation of the glass in our DFT code, 6 runs (108 atoms): 130 to 658 s each on 16 vCPUs (AMD EPYC, Intel Xeon).", "levels of the glass in our DFT code, once with HSE06 and twice with dielectric-dependent PBE0, 6 runs (108 atoms): 650 to 868 s each on 16 vCPUs (AMD EPYC, Intel Xeon).", "melt and quench of the insulator on the channel with PET-MAD, 10 runs (281 atoms): 825 to 1,439 s each on 16 vCPUs (AMD EPYC, Intel Xeon).", "r²SCAN relaxation of the stack in our DFT code, 10 runs (377 atoms): 277 to 1,169 s each on 16 vCPUs (Intel Xeon)."]}